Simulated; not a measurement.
{"formula": "La2Pt4AuAs3", "space_group": "P-4m2", "property": "relaxed structure and formation energy", "method": {"name": "r²SCAN", "program": "our DFT code", "known_error": "On compounds other than oxides and halides in our tests, it missed measured formation enthalpies by 0.06 eV per atom and volumes by 1.6% on average. Its competing phases and elements may have used any of our builds. Put on one zero, their energies agreed within 0.13 meV per atom in nine of ten, but about one magnetic run in fifty ended in another state."}, "notes": ["A learned potential took the relaxation's first steps, and DFT finished it. No distortion of lower symmetry was looked for, except any that an order of spins or orbitals brings, so the crystal may be unstable against one.", "The values with spin–orbit coupling rest on a further run, with no atom moved. All the others leave it out. In our tests on six compounds, our DFT code and VASP differed by 0.01 eV per atom on average in the coupling's effect on the formation energy.", "The hull is built from a list of measured and predicted phases of these elements, in the same method. Most of those were relaxed by a learned potential and then loosely by DFT, which in a few left the potential's cell as it was.", "In our tests the cohesive energies of 22 transition metals missed by 0.4 eV per atom on average, and a compound carries its elements' errors in proportion.", "The states at the Fermi level are averaged over about 0.1 eV.", "A label such as Pt1 counts that element's sites, in the structure's order.", "The formation energy is relative to double hcp La, fcc Pt, fcc Au and black As (not its usual form).", "Our list of phases has no other structure of this formula, so none was compared."], "values": {"formation_energy_eV_per_atom": -0.91, "energy_above_hull_meV_per_atom": 123, "cohesive_energy_eV_per_atom": 5.17, "band_gap_eV": 0.0, "states_at_fermi_level_per_eV_per_atom": 0.5, "unenhanced_sommerfeld_coefficient_mJ_per_K2_per_mol_of_atoms": 1.17, "density_g_per_cm3": 12.19, "volume_Å3_per_atom": 20.15, "magnetic_order": "none", "formation_energy_with_spin_orbit_eV_per_atom": -0.89, "band_gap_with_spin_orbit_eV": 0.0, "states_at_fermi_level_with_spin_orbit_per_eV_per_atom": 0.46, "dimensions_of_bonding": 3, "is_polar": false, "nearest_neighbours_Å": {"Pt–As": 2.41, "Pt–Au": 2.63, "La–Pt": 3.35}, "neighbours": {"La": "8 Pt (4 at 3.35 and 4 at 3.36 Å), 6 As (4 at 3.38 and 2 at 3.40 Å) and 2 Au at 3.40 Å [1 more As at 3.77 Å]", "Pt1 and Pt2": "4 As at 2.56 Å, 4 Pt at 3.15 Å and 4 La at 3.35 Å [PtAs₄ tetrahedron, angles 104 to 121°]", "Pt3": "3 As (1 at 2.41 and 2 at 2.63 Å), 2 Au at 2.63 Å and 4 La at 3.36 Å", "Au": "4 Pt at 2.63 Å, 4 As at 3.15 Å and 4 La at 3.40 Å", "As1": "4 Pt at 2.63 Å, 4 Au at 3.15 Å and 4 La at 3.40 Å", "As2": "5 Pt (1 at 2.41 and 4 at 2.56 Å) and 4 La at 3.38 Å"}, "lowest_mixture_of_other_formulas": [{"formula": "LaPtAs", "space_group": "P6_3/mmc", "share_of_atoms": 0.408, "formation_energy_eV_per_atom": -1.473, "structure_is_by_analogy": true}, {"formula": "PtAs2", "space_group": "Pa-3", "share_of_atoms": 0.223, "formation_energy_eV_per_atom": -0.592, "structure_is_from": "the Materials Project"}, {"formula": "LaPt2Au3", "space_group": "Imm2", "share_of_atoms": 0.2, "formation_energy_eV_per_atom": -0.707, "structure_is_by_analogy": true}, {"formula": "La2Pt8As", "space_group": "Amm2", "share_of_atoms": 0.169, "formation_energy_eV_per_atom": -0.944, "structure_is_by_analogy": true}], "energy_above_that_mixture_meV_per_atom": 123}, "structure": {"cell": {"a": 4.453, "c": 10.161}, "sites": [["La", "2g", 0, 0.5, 0.2465], ["Pt", "1a", 0, 0, 0], ["Pt", "1b", 0.5, 0.5, 0], ["Pt", "2g", 0, 0.5, 0.6384], ["Au", "1c", 0.5, 0.5, 0.5], ["As", "1d", 0, 0, 0.5], ["As", "2g", 0, 0.5, 0.8752]], "relaxed_in": "r²SCAN", "before_relaxation": {"source": "a calculated one from the Alexandria database", "space_group": "P-4m2", "cell": {"a": 4.432, "c": 10.438}, "sites": [["La", "2g", 0, 0.5, 0.2467], ["Pt", "1a", 0, 0, 0], ["Pt", "1b", 0.5, 0.5, 0], ["Pt", "2g", 0, 0.5, 0.6435], ["Au", "1c", 0.5, 0.5, 0.5], ["As", "1d", 0, 0, 0.5], ["As", "2g", 0, 0.5, 0.8748]]}}, "notes_on_the_results": {"notes": ["Through its 6 As, La shares faces with 2 La, edges with 2 La, 9 Pt and 2 Au, and corners with 8 La (La–As–La 125 to 137°), 10 Pt and 4 Au. Through their 4 As, Pt1 and Pt2 each share edges with 4 La and 4 Pt, and corners with 8 La and 8 Pt (Pt–As–Pt 120 to 121°). Through its 3 As, Pt3 shares edges with 5 La and 2 Au, and corners with 2 La, 10 Pt (Pt–As–Pt 107 to 120°) and 4 Au. Through its 4 As, Au shares edges with 4 La, 4 Pt and 4 Au, and corners with 8 La, 8 Pt and 4 Au (Au–As–Au 180°).", "No lower state came from starting with parallel spins."]}, "run_times": {"relaxation_and_ground_state": ["The learned potential PET-MAD, first guess at the structure, which DFT may not use (10 atoms): 17 s on 4 vCPUs (Intel Xeon).", "Our DFT code, r²SCAN single point, 5 runs (10 atoms): from 21 s (192 k-points, light settings) to 48 s (432 k-points) on 4 vCPUs (Intel Xeon), summing to 2.9 min.", "Our DFT code, r²SCAN relaxation, 2 runs (10 atoms): 16 s (196 k-points, 7 steps) and 27 s (432 k-points, 5 steps) on 16 vCPUs (Intel Xeon).", "Our DFT code, r²SCAN single point with band energies (10 atoms, 256 k-points, bands at 115 k-points): 20 s on 16 vCPUs (Intel Xeon).", "Our DFT code, r²SCAN single point with density of states (10 atoms, 147 k-points, 1,176-point k-mesh for the density of states): 9 s on 16 vCPUs (AMD EPYC).", "Our DFT code, r²SCAN+SOC single point with density of states (10 atoms, 147 k-points, 1,176-point k-mesh for the density of states): 21 s on 16 vCPUs (AMD EPYC).", "Together these used 38 vCPU-minutes."]}}